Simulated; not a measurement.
{"formula": "Ca3Ge4", "space_group": "P6_3/m", "property": "point defect", "of": {"defect": "Al on Ge's site", "site": ["Ge", "6h", 0.3697, 0.0563, 0.25]}, "method": {"name": "HSE06 supercell at one k-point, with the atoms held where r²SCAN left them after a search in PBEsol, and corrected for its size", "program": "VASP 6.6.1, with our DFT code for the band gap and the permittivities, and pydefect 0.10.1 for the correction"}, "notes": ["Only the nearest neighbours are listed, so longer bonds may be left out."], "caution": "Some of these results are doubtful; see the notes after them.", "structure": {"cell": {"a": 8.711, "c": 15.166}, "sites": [["Ca", "2a", 0, 0, 0.25], ["Ca", "2b", 0, 0, 0], ["Ca", "2c", "1/3", "2/3", 0.25], ["Ca", "12i", 0.0914, 0.4252, 0.5997], ["Ge", "2d", "2/3", "1/3", 0.25], ["Ge", "4f", "1/3", "2/3", 0.0526], ["Ge", "6h", 0.3697, 0.0563, 0.25], ["Ge", "12i", 0.0897, 0.3462, 0.1049]], "relaxed_in": "r²SCAN", "starting_structure": "a calculated one from the Materials Project"}, "values": {"host_band_gap_eV": 0.7, "stable_charges": [0, -1], "transition_levels": [{"charges": "0/-1", "above_valence_band_eV": 0.43, "below_conduction_band_eV": 0.27}]}, "ground_state": {"method": "r²SCAN", "program": "our DFT code", "energy_above_hull_meV_per_atom": 13, "magnetic_order": "none"}, "notes_on_the_results": {"notes": ["Charges from +1 to −1 were calculated, in a supercell of 126 atoms whose images lie 15.1 Å apart. There, at one mean-value k-point, away from Γ, VASP relaxed ten defect structures with PBEsol, and then, with r²SCAN, the best at each charge that the defect held. A relaxation stops, often at its first step in the second functional, once it is predicted to gain under 4 meV more in the first or 8 meV in the second, and that gain is counted. One that runs out of steps may have up to 50 meV left. The size correction (after Kumagai and Oba) uses a static permittivity of 26 to 30 by axis, from our DFT code's perturbation theory with r²SCAN. That functional gives this crystal a direct gap of only 0.53 eV, so the permittivity is a rough one, from a coarse k-mesh that avoids the points of high symmetry. Of three sites it is on the one that is lowest at a charge of −1, by 0.27 and 0.48 eV in PBEsol. Its other charges were started only there, and on another site its levels may differ. Of the four sites that Ge has, only three were calculated.", "VASP then ran HSE06 on three of the defect's structures and on the perfect cell, with the atoms held. Those are the states that were stable in r²SCAN or might become so, and the hybrid hasn't tested any other charge. The valence-band top is the perfect cell's highest level, moved by r²SCAN's step from its k-point to the true top, and the gap of 0.7 eV is HSE06's by our DFT code.", "A carrier is widely spread in the hybrid. In so small a cell its exchange with itself and the size correction then make its level too deep, so that isn't settled.", "A charge of +1 isn't counted, since its last carriers are probably the band's own, which only so small a cell holds near the defect.", "As the Fermi level rises through the gap, the defect's charge seems to go from +1 to 0, then −1. (+1/0) isn't settled, and came out 0.12 eV above the valence-band top and 0.58 eV below the conduction-band bottom. (0/−1) lies 0.43 eV above the valence-band top and 0.27 eV below the conduction-band bottom.", "Counting from the valence-band top, the study from r²SCAN's energies, in the same gap, has (0/−1) at 0.42 eV.", "At a charge of −1, it has 3 Ge at 2.47 Å and 1 Ca at 3.07 Å, where Ge had 3 Ge at 2.49 Å and 1 Ca at 3.01 Å. At a charge of 0, with one unpaired electron and 37% of the atoms' spin on one Al and two Ge, it has 3 Ge at 2.46 to 2.49 Å and 1 Ca at 3.16 Å, where Ge had 3 Ge at 2.49 Å and 1 Ca at 3.01 Å. At a charge of +1, it has 3 Ge at 2.45 to 2.49 Å, where Ge had 3 Ge at 2.49 Å and 1 Ca at 3.01 Å (of which 1 Ca is now 3.23 Å away).", "At a charge of +1 a carrier has a wide orbital, which in so small a cell gains up to 0.04 eV too much by exchange with itself, so it may be bound that much less.", "The remaining notes are on the crystal's structure and ground state.", "Learned potentials relaxed some other structures of this formula and put them higher, and DFT didn't calculate them, so one may still be lower.", "In r²SCAN, a gap as narrow as this crystal's is often half the real one, or less."], "on_the_method": {"known_error": "Only two deep acceptors' levels were checked, which were 0.06 and 0.13 eV deeper than measured."}}, "run_times": {"this_property": ["Our DFT code, r²SCAN single point (42 atoms, 18 k-points): 36 s on 4 vCPUs (Intel Xeon).", "Our DFT code, HSE06 single point with band energies (42 atoms, 2×2×2 k-mesh, bands at 3 k-points): 6.2 min on 32 vCPUs (Intel Xeon).", "Our DFT code, r²SCAN single point with band energies (42 atoms, 32 k-points, bands at 4 k-points): 17 s on 16 vCPUs (AMD EPYC).", "Our DFT code, r²SCAN DFPT permittivity and Born charges with their ground state (42 atoms, 18 k-points): 22 min on 16 vCPUs (AMD EPYC).", "Our DFT code, r²SCAN DFPT Γ-point phonons with their ground state (42 atoms, 18 k-points): 5.1 h on 16 vCPUs (AMD EPYC).", "pydefect, finite-size charge corrections, 12 runs: 2 to 4 s each on 4 vCPUs, summing to 37 s.", "Its runs, timed or not, include those on the perfect crystal, and the semilocal search for the defect's structures."]}}